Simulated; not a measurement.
{"formula": "YZnTe2", "space_group": "Amm2", "property": "Bader charges", "method": {"name": "r²SCAN+rVV10, with Bader's analysis of the density", "program": "our DFT code", "known_error": "In our tests on over 100 crystals, our DFT code's and VASP's mean charges of an element differed by 0.01 e in the median, and by about 0.3 e at most, in perchlorates, where our DFT code's match a calculation with all the electrons."}, "notes": ["Sites are numbered by element in the order of the structure's list, and are given only where an element's atoms differ by 0.05 e or more.", "A Bader charge is not an oxidation state: in a salt it's usually smaller, and in an alloy it also counts how the atoms share the space.", "Our own script averages the atoms' charges, and gives any maximum of the density on a bond between two like atoms of a non-metal or metalloid to those atoms.", "Electrons between the atoms, as in an electride, count as an atom's unless the density has a maximum there.", "The values leave out spin–orbit coupling."], "structure": {"cell": {"a": 4.212, "b": 4.074, "c": 12.138}, "sites": [["Y", "2a", 0, 0, 0], ["Zn", "2b", 0.5, 0, 0.1984], ["Te", "2a", 0, 0, 0.694], ["Te", "2b", 0.5, 0, 0.4185]], "relaxed_in": "r²SCAN+rVV10", "starting_structure": "a calculated one from the Alexandria database"}, "values": {"mean_charges_e": {"Y": 1.75, "Zn": 0.24, "Te": -0.99}, "charges_of_unlike_sites_e": {"Te1": -0.85, "Te2": -1.14}, "mean_basin_volumes_Å3": {"Y": 16.2, "Zn": 17.2, "Te": 35.4}}, "ground_state": {"method": "r²SCAN+rVV10", "program": "our DFT code", "energy_above_hull_meV_per_atom": 109, "magnetic_order": "none"}, "run_times": {"this_property": ["Our DFT code, r²SCAN+rVV10 single point with Bader charges (4 atoms, 2,112 k-points): 10 s on 16 vCPUs (AMD EPYC)."]}}